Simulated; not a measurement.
{"formula": "CaCO3", "space_group": "R-3c", "property": "the electronic and static permittivities, Born charges and optical vibrations at Γ", "method": {"name": "the dielectric response, starting from the crystal as relaxed in r²SCANh", "program": "our DFT code", "run_in": "r²SCANh", "as_run": ["Our DFT code calculated the response to a field and the vibrations at Γ by perturbation theory in r²SCANh, for the relaxed crystal."], "by_quantity": ["birefringence: r²SCANh, of the electrons alone, at long wavelengths; in size", "refractive index: r²SCANh, of the electrons alone, at long wavelengths"], "in_general": "Perturbation theory gives the electronic permittivity and, except in most magnets, the Born charges. Where it can't take the ground state's functional, another stands in. Harmonic vibrations give the ions' part. Against measurements, r²SCAN's electronic permittivity was typically 5% off (HSE06's 2%), at worst 31% high or 66% low, and the top frequency 3%. Across 120 crystals, r²SCAN's static permittivity was typically 4% off below 20, and 21% above. Our DFT code gives the electrons' response and force constants. A repeat uses VASP. Our own scripts take slopes where runs give only forces or Berry phases, impose symmetry and sum rules, find the modes, and apply Gonze and Lee's formulas."}, "notes": ["Our DFT code calculated the response to a field and the vibrations at Γ by perturbation theory in r²SCANh, for the relaxed crystal."], "values": {"electronic_permittivity": 2.56, "static_permittivity": 8.2, "refractive_index": 1.599, "birefringence": 0.161, "lowest_optical_vibration_at_Γ_in_cm⁻¹": 100, "highest_vibration_at_Γ_without_the_longitudinal_shift_in_cm⁻¹": 1470, "highest_vibration_at_Γ_with_the_longitudinal_shift_in_cm⁻¹": 1590}, "structure": {"cell": {"a": 4.993, "c": 16.964}, "sites": [["Ca", "6b", 0, 0, 0], ["C", "6a", 0, 0, 0.25], ["O", "18e", 0.2567, 0, 0.25]], "relaxed_in": "r²SCANh", "starting_structure": "a measured one from the Crystallography Open Database"}, "notes_on_the_results": {"notes": ["Electronic permittivity ε∞, with the ions held: 2.72 in the plane of a and b and 2.22 along c, with a mean of 2.56. Well below the gap and above the vibrations, the mean gives a refractive index of 1.599, and the birefringence is 0.161, with the lower index for a field along c.", "Born charges in e, as means over directions: Ca +2.44, C +2.28 (principal values +0.36, +3.24 and +3.24), O −1.57 (principal values −2.57, −1.33 and −0.82).", "Static permittivity, with the ions free and the cell held: 8.52 in the plane of a and b and 7.46 along c, with a mean of 8.17. Of the 5.61 that the ions add to the mean, 1.60 comes from the vibration at 104 cm⁻¹ (kinetic energy 72% O and 27% Ca), 1.25 from that at 300 cm⁻¹ (51% O and 44% Ca) and 1.18 from that at 100 cm⁻¹ (79% O and 19% Ca). The polar vibrations' mean frequency, weighted by what each adds and taken over inverse squares, is 137 cm⁻¹.", "Optical vibrations at Γ, without the longitudinal shift, run from 100 to 1470 cm⁻¹, and number 27. The lowest one's kinetic energy is 79% O and 19% Ca, and the highest one's 74% C and 26% O. With the field that a long polar wave brings, the highest frequency in any direction is 1590 cm⁻¹."]}, "run_times": {"this_calculation": ["Our DFT code, r²SCANh DFPT Γ-point phonons with their ground state (10 atoms, 108 k-points): 12 min on 16 vCPUs (Intel Xeon).", "Our DFT code, r²SCANh single point (10 atoms, 25 k-points): 11 s on 16 vCPUs (Intel Xeon).", "Our DFT code, r²SCANh DFPT permittivity and Born charges with their ground state (10 atoms, 25 k-points): 41 s on 16 vCPUs (AMD EPYC).", "Together these used 3.3 vCPU-hours."]}}